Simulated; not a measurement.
{"formula": "Ca2MgO3", "space_group": "P-3m1", "property": "point defect", "of": {"defect": "Eu on Ca's site"}, "method": {"name": "r²SCAN supercell at one k-point, searched from several starting structures in PBEsol, relaxed in VASP, given its energies by single points in our DFT code, corrected for its size, and set against HSE06's band edges", "program": "VASP 6.6.1 for the supercells' structures, with our DFT code for their energies, our DFT code for the band edges and the permittivity, and pydefect 0.10.1 for the correction", "known_error": "Levels of a 4f shell weren't checked against measurement, but in r²SCAN Eu's lay 1.1 and 2.9 eV nearer the valence band, in two crystals, than an empirical model of spectra puts them; formation energies were 0.5 eV off for Schottky and Frenkel pairs, nearly all in halides, and a like calculation of neutral oxygen vacancies was 0.8 eV off. All those tests but the oxygen vacancies' had VASP's energies for the supercells, and not our DFT code's. The cells weren't relaxed again in our DFT code, which would usually change the energies only slightly. A capture's relaxation and emission peak are more sensitive to that."}, "notes": ["Charges from +3 to −1 were calculated, in a supercell of 54 atoms whose images lie 9.8 Å apart. There, at one mean-value k-point, away from Γ, VASP relaxed 16 defect structures with PBEsol, and then, with r²SCAN, the best at each charge that the defect held. A relaxation stops, often at its first step in the second functional, once it is predicted to gain under 4 meV more in the first or 8 meV in the second, and that gain is counted. One that runs out of steps may have up to 50 meV left. The size correction (after Kumagai and Oba) uses a static permittivity of 13.2 to 13.9 by axis.", "Where Eu has a partly filled d or f shell, its levels are less sure, since r²SCAN misplaces such a shell. Spin–orbit coupling is left out, though it is strong in the f shell of Eu.", "The remaining notes are on the crystal's structure and ground state.", "The gap in r²SCAN is typically 20 to 30% too narrow, by our tests."], "caution": "Some of these results are doubtful; see the notes after them.", "structure": {"cell": {"a": 3.257, "c": 7.999}, "sites": [["Ca", "2d", "1/3", "2/3", 0.323], ["Mg", "1a", 0, 0, 0], ["O", "1b", 0, 0, 0.5], ["O", "2d", "1/3", "2/3", 0.8536]], "relaxed_in": "r²SCAN", "starting_structure": "a calculated one from the Open Quantum Materials Database"}, "values": {"host_band_gap_eV": 5.73, "stable_charges": [2, 1, 0], "transition_levels": [{"charges": "+2/+1", "above_valence_band_eV": 0.54, "below_conduction_band_eV": 5.19}, {"charges": "+1/0", "above_valence_band_eV": 3.25, "below_conduction_band_eV": 2.48}], "formation_energy_with_fermi_level_at_valence_band_top_eV": {"+2": -3.1, "+1": -2.56, "0": 0.69, "-1": 6.55}, "formation_energy_with_fermi_level_in_mid_gap_eV": 0.31, "growth_for_these_energies": {"favours_the_defect": "most", "chemical_potentials_from_elements_at_0_K_eV": {"Eu": -1.47, "Ca": -1.84}, "in_equilibrium_with": ["the phases into which the crystal would decompose, in its place", "solid CaO from the Materials Project", "solid EuO from the Materials Project"]}, "unpaired_electrons": {"+2": 5, "+1": 6, "0": 7}, "capture_of_a_carrier": {"charge_before": 0, "captures": "hole", "zero_phonon_line_eV": 3.25, "relaxation_energy_eV": null, "mean_phonon_energy_meV": null, "huang_rhys_factor": null, "classical_barrier_to_nonradiative_capture_eV": null, "emission_peak_if_radiative_eV": null, "emission_width_at_300_K_eV": null}}, "ground_state": {"method": "r²SCAN", "program": "our DFT code", "energy_above_hull_meV_per_atom": 80, "magnetic_order": "none"}, "notes_on_the_results": {"notes": ["Aligned by the mean electrostatic potential, HSE06's valence-band top lies 0.76 eV below r²SCAN's, and its conduction-band bottom 0.38 eV above r²SCAN's, whose gap is 4.59 eV with the supercell's settings. Unless it is said below, a deep level stays put while those edges move, so its depth changes by that edge's shift.", "The formation energies and levels are from single points in our DFT code with r²SCAN, at the same k-point, on the structures that VASP relaxed: the perfect cell's and the defect's at charges of +2, +1, 0 and −1. The elements' energies are our DFT code's too, as the chemical potentials are. The structures, the spins, the orbitals that decide which states count and the relaxation that follows a capture are VASP's. So are r²SCAN's own gap and band edges above, and the energy by which the perfect crystal traps a carrier, which therefore compares only roughly with the energies here. Any other structure's energy is VASP's, plus the two codes' difference at the nearest of those charges.", "No negative state was found to be stable in the gap (though the crossing (0/−1) lies only 0.13 eV inside the conduction band).", "At a charge of +1, with six unpaired electrons and 97% of the atoms' spin on one Eu, it has 6 O at 2.32 Å, where Ca had 6 O at 2.35 Å. At a charge of 0, with seven unpaired electrons and 97% of the atoms' spin on one Eu, it has 6 O at 2.38 to 2.43 Å, where Ca had 6 O at 2.35 Å. At a charge of +2, with five unpaired electrons and 87% of the atoms' spin on one Eu, it has 6 O at 2.24 to 2.30 Å, where Ca had 6 O at 2.35 Å.", "These energies put the crystal 80 meV per atom above its competing phases of other formulas, so it is taken as level with them, which narrows the chemical potentials' range or fixes them.", "At a charge of 0 the defect can capture a hole from the valence-band top, which frees 3.25 eV. The energy that the atoms then give to phonons is too sensitive to the small forces that were left on the initial structure, so it isn't given, and nor is what follows from it. Any error in HSE06's gap passes into these energies. Transitions within Eu's own d or f shells weren't calculated. The hole is taken from its band's edge, though by this method it first traps itself in this crystal, by 0.40 eV, which would lower the zero-phonon line by as much.", "O₂ is taken as no richer than at 1000 K and 1 bar, and all else is at 0 K. With the Fermi level less than 2.56 eV above the valence-band top its energy is below zero, so it would form until it had pushed the Fermi level back. No growth is in equilibrium with so unstable a crystal. Its own atoms' chemical potentials are on average 0.08 eV higher than those that are used, and one element's may be many times that, which would shift the formation energies, but not the levels.", "At a charge of −1, where it isn't stable, the last carriers may be the band's own, which only so small a cell holds near the defect. The level (+2/+1) lies inside r²SCAN's own valence band, and would leave the gap if it moved with that edge to HSE06's. By this method, the last hole at a charge of +2 is bound hardly more deeply, if at all, than one that traps itself in the perfect crystal, which gains 0.40 eV with its self-interaction avoided. So it may belong or pass to the host, and that charge may not be stable. Each charge's spin was set by Hund's rule. Only the nearest neighbours are listed, so longer bonds may be left out. HSE06 often makes so wide a gap too narrow, by a few tenths of an eV or, in the widest, by over 2 eV, so levels may lie further from one edge or both than is given, and one just inside the true gap may be missed. The edges' error also passes into the formation energies of charged states, and of those with a shallow or localised carrier."]}, "run_times": {"this_property": ["Our DFT code, r²SCAN single point, 6 runs: from 2 s (6 atoms, 144 k-points) to 30 s (54 atoms, 1 k-point, spin-polarised, charged cell) on 4 vCPUs (Intel Xeon), summing to 2.1 min.", "Our DFT code, HSE06 single point with band energies (6 atoms, 72 k-points, bands at 1 k-point): 7 s on 16 vCPUs (AMD EPYC).", "Our DFT code, r²SCAN single point with band energies (6 atoms, 243 k-points, bands at 4 k-points): 4 s on 4 vCPUs (Intel Xeon 6975P-C).", "Our DFT code, r²SCAN DFPT Γ-point phonons, permittivity and Born charges with their ground state (6 atoms, 144 k-points, further k-points of its own for the field's response): 19 s on 4 vCPUs (AMD EPYC).", "pydefect, finite-size charge corrections, 20 runs: 2 to 3 s each on 4 vCPUs, summing to 45 s.", "Its runs, timed or not, include those on the perfect crystal, and any on an element, but not those behind its hull of competing phases."]}}